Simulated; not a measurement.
{"property": "core-level binding energies and their shifts (XPS)", "surface": "amorphous SiO₂ with 4.1 OH per nm²", "species": "What this step leaves on the surface.", "step": "Later ligand exchange, on amorphous SiO₂ with 4.1 OH per nm²: first W(NtBu)₂(NMe₂)₂ binds at O–H and loses NMe₂ as HNMe₂; and in this step the grafted group loses NMe₂ as HNMe₂ to another O–H", "equation": "O–H* + O–W(NtBu)₂(NMe₂)* → (O)₂W(NtBu)₂* + HNMe₂", "notation": "A star marks what is bound to the surface. The atoms before a grafted atom count the surface's hydrogens that its ligands have taken, and it may be bonded to more. NtBu is tert-butylimido and NMe₂ is dimethylamido.", "molecules": ["W(NtBu)₂(NMe₂)₂, bis(tert-butylimido)bis(dimethylamido)tungsten (BTBMW)", "HNMe₂, dimethylamine"], "series": ["Core levels after a step on several surfaces: first W(NtBu)₂(NMe₂)₂ binds at X–H and loses NMe₂ as HNMe₂; and in this step the grafted group loses NMe₂ as HNMe₂ to another X–H, changing the surface", "Core levels after a step on amorphous SiO₂ with 4.1 OH per nm²: first M(NtBu)₂(NMe₂)₂ binds at O–H and loses NMe₂ as HNMe₂; and in this step the grafted group loses NMe₂ as HNMe₂ to another O–H, changing the central atom M"], "slab": "The slab was cut from a glass that the learned potential PET-MAD-S 1.6 quenched from the melt, and that r²SCAN+rVV10 relaxed to zero stress. Its lower part is held, and the cut bonds there are capped with H or OH. That potential chose which silanols to condense, and annealed the top, and r²SCAN+rVV10 then chose among several forms. Here its cell has 60 O, 29 Si, 28 H, W, 8 C and 2 N in all, on 1.45 nm², which makes 0.69 of the added species per nm². This is one patch of 1.5 nm² of one glass, whose sites differ from each other and from other patches'. It has strained small rings, and hollows about 5 Å deep. The clean face is metastable, as a rearranged form of a slab of 101 atoms lies about 1.6 eV lower in r²SCAN+rVV10.", "definition": "A binding energy is the energy that takes one electron out of that atom's core shell, with the other electrons relaxed and the nuclei held, as in the main line of an X-ray photoelectron spectrum (XPS). It counts from the clean face's vacuum level, with the substrate's own lines held where they are on the clean face, as spectra are aligned in practice. A measured spectrum counts from the sample's Fermi level, and so lies several eV lower, so it's the distances between the lines here, the substrate's included, that compare with one. A shift is this line less the other, so that a positive one is a higher binding energy. Its initial-state part is the change in the depth of the shell's Kohn–Sham level without a hole, and its final-state part is the rest, which is negative where the hole is better screened. Satellites, multiplets and vibrations are left out.", "method": "Plane-wave PAW DFT in VASP 6.6.1, in r²SCAN, HSE06 and PBEsol, all on that one structure, with a cutoff of 450 eV, real-space projectors, Gaussian smearing of 0.05 eV, the Γ point, and the Coulomb kernel cut off across the vacuum. The PAW files are O, Si_GW, H, W_sv_GW, C and N_GW. Each energy is the difference of two self-consistent total energies, with and without the hole (ΔSCF). The hole is spherical and has no spin, and the rest of the core is frozen. The runs have no spin. The electron leaves the slab. Our own classical correction turns the thin slab, with a hole in every cell, into a thick solid with one hole. It treats the hole as a charge in a layered dielectric (after Komsa and Pasquarello, Phys. Rev. Lett. 110, 095505, 2013), whose permittivity is the slab's own answer to a field in r²SCAN. With a hole the bands' fillings are held, with few or no empty bands, so VASP's warnings of too few bands and of their order are expected. The energy is minimised until a step gains under 3 meV, or for at most 16 steps (twice, if those still gain over 30), in PBEsol from the ground state's orbitals, and then in each other functional from the last one's. That aims at the state which grows out of the ground state, though where the hole pulls an empty level down, electrons can drift into it. Charges are Bader's, from critic2, and count the hole's own. They're only a rough guide to a shift, since a hole makes its atom's basin swell, and the border between two atoms of one element moves easily. So a species' gain of Bader electrons overstates what the hole draws from the slab, most of all where its atom is bonded to the surface. A bond here is a distance within about 0.4 Å of the sum of two covalent radii.", "scale": "The calculation gives only differences, so each functional is made to match one measured line of each element, which no shift depends on: W 4f7/2 at 31.4 eV from the Fermi level in tungsten (as given by the X-Ray Data Booklet), with HSE06 made to match r²SCAN on a smaller cell of it; N 1s at 405.52 eV in NH3 gas (as given by Jana and Herbert, 2023); C 1s at 290.84 eV in CH4 gas (as given by Wang and Chong, 2025); O 1s at 539.9 eV in H2O gas (as given by Ozaki et al., 2016); Si 2p3/2 at 107.1 eV in SiH4 gas (our estimate from the 107.3 eV that Ozaki et al., 2016 give for Si 2p, which we take for the doublet's centre).", "known_errors": "Our lab check was on OH, water and small molecules on oxides, half of them on TiO₂. r²SCAN missed 14 measured shifts between two lines of one element in one sample by 0.30 eV on average, or 11% of their mean size (HSE06 by 0.31 eV and PBEsol by 0.29 eV), and by 1.1 at most, and had the right sign in 14 of the 14 of 0.2 eV or more. It missed 4 distances between lines of unlike elements by 0.34 eV on average, or 0.16% (HSE06 by 0.26 eV and PBEsol by 0.53 eV), and by 0.5 at most. That met our own marks. It had no case like this one, with such a species on this sort of substrate, so these values' errors may be larger. A transition metal's own line in a compound is less sure: r²SCAN missed 6 measured shifts of Ti, Cr, Fe and Co between gases by 0.45 eV on average, or 18% (HSE06 by 0.30 eV). The scale of W is set in a metallic crystal, and carries over to other materials less well. On such scales r²SCAN's binding energies of gases were off from measurements by -0.1 to +0.1 eV for Sn, -1.2 to -0.3 eV for Ti, -1.1 to -0.3 eV for Cr, +0.3 to +0.4 eV for Fe and +0.2 to +0.9 eV for Co (at most 0.3%), and no other element was tested. A distance between such a line and another element's has that error too, and shifts between like compounds should be surer. On the molecules by which we chose the PAW files, r²SCAN's shifts differed on average from those of all-electron PySCF, whose whole core relaxes, by 0.07 eV for W (1%; 4 molecules; 0.03 eV in the final-state part alone), 0.04 eV for N (1%; 8 molecules; 0.02 eV in the final-state part alone), 0.05 eV for C (1%; 10 molecules; 0.03 eV in the final-state part alone), 0.03 eV for O (2%; 8 molecules; 0.05 eV in the final-state part alone) and 0.18 eV for Si (7%; 6 molecules; 0.11 eV in the final-state part alone). In tests on a few insulators and semiconductors, a line moved by 0.03 eV on average and 0.16 at most with the holes twice as far apart, at the same coverage (21 holes, in PBEsol); by 0.03 eV on average and 0.10 at most with a thicker slab (9 holes, in PBEsol); by 0.01 eV on average and 0.08 at most with a finer k-mesh (15 holes, in PBEsol); by 0.03 eV on average and 0.13 at most with a cutoff of 600 eV and exact projectors (9 holes, in r²SCAN). Between our thin slabs of one compound, the distance of the substrate's own lines from each other varies by up to about 0.4 eV (0.7 in SrTiO₃). No shift of a surface species from a free molecule was checked against measurements, and such a one also has the error of the face's vacuum level. The lines are for this coverage, and include the field of the species in the other cells. In three PBEsol tests outside metals, a quarter of the coverage moved a line by 0.14 to 0.37 eV, or 14 to 27% of the species' change to the vacuum level. A line also depends on its structure: bonds 0.02 Å shorter moved one molecule's Hf 4f by 0.22 eV.", "substrate": {"about": "Its own lines are of a hole on one atom near the clean slab's middle, which is only 5 Å under its outermost atoms, moved by their initial-state shifts to the mean of that element's atoms there.", "binding_energy_eV": {"Si 2p3/2": {"r²SCAN": 108.86, "HSE06": 108.91, "PBEsol": 108.59}, "O 1s": {"r²SCAN": 538.2, "HSE06": 538.17, "PBEsol": 538.16}}, "standard_deviation_of_those_atoms'_levels_in_r²SCAN_eV": {"Si": 0.18, "O": 0.16}, "electronic_permittivity_in_the_slab's_middle_in_r²SCAN": 2.3, "change_of_the_vacuum_level_from_the_clean_face's_in_r²SCAN_eV": -0.39}, "lines": [{"line": "W 4f7/2", "atom": "W1", "which_is": "W in C8H18N2W, bonded to 2 N, and to 2 O of the surface", "atoms_like_it_with_itself": 1, "bond_lengths_ang": {"N": [1.74, 1.75], "surface O": [1.95, 1.96]}, "height_over_the_clean_face's_outermost_heavy_atom_ang": 0.0, "binding_energy_eV": {"r²SCAN": 39.59, "HSE06": 39.77, "PBEsol": 39.25}, "shifts": [{"from": "free W(NtBu)2(NMe2)2's W bonded to 4 N", "eV": {"r²SCAN": 1.45, "HSE06": 1.46, "PBEsol": 1.39}, "initial-state_part_in_r²SCAN_eV": 1.82, "final-state_part_in_r²SCAN_eV": -0.37}], "in_r²SCAN": {"bader_charge_without_and_with_the_hole_e": [2.53, 2.33], "species'_gain_of_bader_electrons_with_the_hole": 0.33, "correction_for_the_hole's_images_already_included_eV": 2.46}}, {"line": "N 1s", "atom": "N2", "which_is": "N in C8H18N2W, bonded to C and W", "atoms_like_it_with_itself": 2, "bond_lengths_ang": {"C": [1.45], "W": [1.75]}, "height_over_the_clean_face's_outermost_heavy_atom_ang": -0.4, "binding_energy_eV": {"r²SCAN": 402.91, "HSE06": 403.03, "PBEsol": 403.05}, "shifts": [{"from": "free W(NtBu)2(NMe2)2's N bonded to C and W", "eV": {"r²SCAN": 0.85, "HSE06": 0.89, "PBEsol": 0.78}, "initial-state_part_in_r²SCAN_eV": 1.3, "final-state_part_in_r²SCAN_eV": -0.45}], "in_r²SCAN": {"bader_charge_without_and_with_the_hole_e": [-1.15, -1.05], "species'_gain_of_bader_electrons_with_the_hole": 0.23, "range_of_the_like_atoms'_initial-state_shifts_from_this_one_eV": [0.0, 0.11], "correction_for_the_hole's_images_already_included_eV": 2.44}}, {"line": "C 1s", "atom": "C3", "which_is": "C in C8H18N2W, bonded to N and 3 C", "atoms_like_it_with_itself": 2, "bond_lengths_ang": {"N": [1.45], "C": [1.53, 1.53, 1.53]}, "height_over_the_clean_face's_outermost_heavy_atom_ang": -0.1, "binding_energy_eV": {"r²SCAN": 291.04, "HSE06": 291.13, "PBEsol": 291.1}, "shifts": [{"from": "free W(NtBu)2(NMe2)2's C bonded to N and 3 C", "eV": {"r²SCAN": 0.05, "HSE06": 0.05, "PBEsol": 0.0}, "initial-state_part_in_r²SCAN_eV": 0.59, "final-state_part_in_r²SCAN_eV": -0.54}], "in_r²SCAN": {"bader_charge_without_and_with_the_hole_e": [0.43, -0.69], "species'_gain_of_bader_electrons_with_the_hole": 0.12, "range_of_the_like_atoms'_initial-state_shifts_from_this_one_eV": [0.0, 0.31], "correction_for_the_hole's_images_already_included_eV": 2.42}}, {"line": "C 1s", "atom": "C4", "which_is": "C in C8H18N2W, bonded to 3 H and C", "atoms_like_it_with_itself": 6, "bond_lengths_ang": {"H": [1.09, 1.09, 1.09], "C": [1.53]}, "height_over_the_clean_face's_outermost_heavy_atom_ang": 1.0, "binding_energy_eV": {"r²SCAN": 289.81, "HSE06": 289.84, "PBEsol": 289.8}, "shifts": [{"from": "free W(NtBu)2(NMe2)2's C bonded to 3 H and C", "eV": {"r²SCAN": -0.04, "HSE06": -0.04, "PBEsol": -0.09}, "initial-state_part_in_r²SCAN_eV": 0.46, "final-state_part_in_r²SCAN_eV": -0.5}], "in_r²SCAN": {"bader_charge_without_and_with_the_hole_e": [-0.05, -1.1], "species'_gain_of_bader_electrons_with_the_hole": 0.09, "range_of_the_like_atoms'_initial-state_shifts_from_this_one_eV": [-0.19, 0.25], "correction_for_the_hole's_images_already_included_eV": 2.48}}, {"line": "O 1s", "atom": "O5", "which_is": "surface O bonded to Si, and to W of the species", "atoms_like_it_with_itself": 1, "bond_lengths_ang": {"Si": [1.61], "species W": [1.95]}, "height_over_the_clean_face's_outermost_heavy_atom_ang": -0.4, "binding_energy_eV": {"r²SCAN": 537.04, "HSE06": 537.06, "PBEsol": 537.09}, "shifts": [{"from": "the substrate's own line", "eV": {"r²SCAN": -1.16, "HSE06": -1.11, "PBEsol": -1.07}, "initial-state_part_in_r²SCAN_eV": -0.41, "final-state_part_in_r²SCAN_eV": -0.75}], "in_r²SCAN": {"bader_charge_without_and_with_the_hole_e": [-1.42, -0.82], "correction_for_the_hole's_images_already_included_eV": 2.37}}, {"line": "O 1s", "atom": "O6", "which_is": "surface O bonded to Si, and to W of the species", "atoms_like_it_with_itself": 1, "bond_lengths_ang": {"Si": [1.63], "species W": [1.96]}, "hydrogen_bonds": ["accepted from O, 2.05 Å from the H"], "height_over_the_clean_face's_outermost_heavy_atom_ang": -0.6, "binding_energy_eV": {"r²SCAN": 537.5, "HSE06": 537.5, "PBEsol": 537.55}, "shifts": [{"from": "the substrate's own line", "eV": {"r²SCAN": -0.71, "HSE06": -0.67, "PBEsol": -0.62}, "initial-state_part_in_r²SCAN_eV": 0.07, "final-state_part_in_r²SCAN_eV": -0.78}], "in_r²SCAN": {"bader_charge_without_and_with_the_hole_e": [-1.45, -0.84], "correction_for_the_hole's_images_already_included_eV": 2.37}}], "agreement_of_the_functionals": {"shifts_whose_sign_they_agree_on": 4, "shifts_whose_sign_they_disagree_on": 0, "other_shifts_within_0.1_eV_of_zero_in_one_or_more": 2, "their_mean_span": "0.08 eV, or 11% of the shifts' mean size"}, "clean_face's_top_atoms'_binding_energies_in_r²SCAN_eV": ["O bonded to H and Si, 0.0 Å deep: 537.80", "O bonded to H and Si, 0.4 Å deep: 538.92", "O bonded to 2 Si, 2.8 Å deep: 538.15"], "structure": {"about": "In Å, with z along the outward normal. The atoms with lines are numbered, and the rest of the species and the slab's nearest atoms follow.", "cell_ang": [[12.048, 0.0, 0.0], [-0.184, 12.041, 0.0], [0.0, 0.0, 26.0]], "atoms": ["W1 0.00 0.00 0.00", "N2 1.71 -0.01 -0.38", "C3 3.12 -0.03 -0.08", "C4 3.43 1.01 0.99", "O5 -0.70 -1.76 -0.45", "O6 -0.71 1.71 -0.64", "C 3.91 0.31 -1.35", "C 3.50 -1.43 0.40", "H 3.64 1.31 -1.72", "H 3.70 -0.41 -2.14", "H 4.97 0.30 -1.13", "H 2.89 0.79 1.91", "H 4.50 1.02 1.21", "H 3.14 2.01 0.66", "H 3.27 -2.17 -0.38", "H 2.93 -1.69 1.30", "H 4.56 -1.48 0.61", "C 0.26 1.57 3.56", "C -0.13 0.14 3.15", "C 0.91 -0.87 3.63", "C -1.51 -0.22 3.72", "N -0.24 0.08 1.72", "H 1.22 1.84 3.14", "H -0.49 2.28 3.20", "H 0.31 1.64 4.65", "H 0.65 -1.87 3.30", "H 1.90 -0.62 3.25", "H 0.96 -0.86 4.73", "H -2.26 0.49 3.37", "H -1.48 -0.18 4.81", "H -1.80 -1.22 3.41", "Si -1.57 -2.32 -1.69", "Si -0.65 3.13 -1.42", "H -2.73 1.67 -0.25", "O -1.23 -1.28 -2.87", "O -2.12 3.80 -1.42", "O 1.85 1.33 -3.66", "O -0.20 2.85 -2.98", "O -3.15 -2.20 -1.37", "O 2.06 -1.34 -4.02", "O -4.72 -0.44 -0.04", "O -1.26 -3.87 -2.16", "O 0.37 4.26 -0.79", "H -4.47 0.50 -0.14", "O -5.69 -2.48 -1.31", "O -4.76 -0.43 -2.71", "O -3.63 1.87 -0.55", "O -8.97 -3.69 -2.94", "Si -4.55 -1.34 -1.35", "O -7.16 -4.61 -1.29", "O 2.08 3.94 -2.61", "Si 1.31 2.87 -3.56", "Si 1.44 0.06 -4.60", "Si -3.63 3.22 -1.48", "Si -8.37 -5.05 -2.26"]}, "run_times": ["the ground state of a slab in VASP, in PBEsol and then r²SCAN and then HSE06, with its answer to a field (128 atoms): 1,364 s on 16 vCPUs (AMD EPYC).", "a core hole of a slab in VASP, in PBEsol and then r²SCAN and then HSE06, 6 runs (128 atoms): 629 to 1,122 s each on 16 vCPUs (AMD EPYC, Intel Xeon)."]}